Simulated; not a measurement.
{"formula": "IrPtB", "space_group": "Fdd2", "property": "orbital make-up of the electronic states", "method": {"name": "r²SCAN, with Löwdin's projections of the states", "program": "our DFT code", "known_error": "In our tests on 61 crystals, our DFT code and VASP agreed within 0.05 eV on a centre and 1 point on a share nine times in ten, but another choice of orbitals often changes a share by 10 to 60% of itself, and typically moves a centre by 0.1 eV, or by 0.3 for an early metal's d and 0.7 for a metal's p."}, "notes": ["Our DFT code projects the states on free atoms' orbitals, made orthogonal by Löwdin's method, and our own script averages over energy, so counts and shares are approximate.", "A shell's centre is the mean energy of the middle 80% of its filled states, over all its element's atoms, and its marks are the means around their 10% and 90% points. Its count includes its share of the bonds, so a formally empty shell has one too.", "Energies are from the Fermi level, and states are counted down to −12 eV, or −17 for B 2p. A shell may have gaps between its marks, so its centre is a mean and needn't be a level. Weight in a distant band can pull a mark far out, and the centre too.", "Densities of states are of both spins, and are converged to about 5%, except beside narrow peaks and in dips. Those at the Fermi level are averaged over about 0.1 eV, so beside a steep edge they take in its tail.", "The rest of the states lies in shells that aren't named, such as most elements' outer s, or in no orbital, as between the atoms. Most metals' empty p shells aren't projected on, so their neighbours' counts and shares take in part of that weight.", "These states are calculated without spin–orbit coupling, which would split Ir 5d and Pt 5d."], "caution": "The crystal's structure or ground state is in some doubt; see the notes after the results.", "values": {"filled_shells": {"Ir 5d": {"electrons_per_atom": 7.8, "centre_eV": -3.8, "lower_mark_eV": -7.3, "upper_mark_eV": -0.9}, "Pt 5d": {"electrons_per_atom": 8.9, "centre_eV": -3.61, "lower_mark_eV": -6.5, "upper_mark_eV": -1.0}, "B 2p": {"electrons_per_atom": 2.5, "centre_eV": -5.51, "lower_mark_eV": -7.8, "upper_mark_eV": -2.2}}, "states_at_the_fermi_level_per_eV_per_atom": 0.41, "mean_states_per_eV_per_atom_in_ranges_from_the_fermi_level": {"−1.5 to 0 eV": 0.72, "−0.3 to 0 eV": 0.39, "0 to 0.3 eV": 0.44, "0 to 1.5 eV": 0.32}, "shares_at_the_fermi_level_percent": {"Ir 5d": 43, "Pt 5d": 38, "B 2p": 6, "the rest": 12}, "states_at_the_fermi_level_per_eV_per_atom_of_its_element": {"Ir 5d": 0.54, "Pt 5d": 0.47, "B 2p": 0.081}}, "structure": {"cell": {"a": 8.666, "b": 10.342, "c": 6.696}, "sites": [["Ir", "16b", 0.0147, 0.1305, 0], ["Pt", "16b", 0.0722, 0.1188, 0.5775], ["B", "16b", 0.0541, 0.2306, 0.2744]], "relaxed_in": "r²SCAN", "starting_structure": "a calculated one from the Alexandria database"}, "ground_state": {"method": "r²SCAN", "program": "our DFT code", "energy_above_hull_meV_per_atom": 40, "magnetic_order": "none"}, "notes_on_the_results": {"notes": ["Within 1.5 eV of the Fermi level the density of states, per eV and atom and averaged over about 0.1 eV, is highest (1.02) at the lower end of that range. Within 1.5 eV of the Fermi level it is lowest (0.21) at the upper end of that range.", "The remaining notes are on the crystal's structure and ground state.", "The crystal lies 40 meV per atom above another structure of this formula, one from our own calculations in space group Fddd."]}, "run_times": {"this_property": ["Our DFT code, r²SCAN single point with density of states (12 atoms, 8×8×8 k-mesh, 14×14×14 k-mesh for the density of states): 62 s on 16 vCPUs (AMD EPYC)."]}}